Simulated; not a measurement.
{"formula": "ZnVSF5", "space_group": "P-1", "property": "surface energy and work function", "of": {"face": "(0 1 0)", "terminations": ["2 F (out of 3 F), with V at 1.09 Å beneath it as cut", "F (out of 3 F), with S at 1.26 Å beneath it as cut"]}, "method": {"name": "r²SCAN on a slab", "program": "dft", "known_error": "In our r²SCAN tests on four faces of Fe and Ni, work functions were 0.25 to 1.0 eV too low, and Fe's mean surface energy matched measurement; other magnets' are untested."}, "notes": ["The slab was started in the crystal's magnetic order, and no other was tried at the face.", "The surface stress is rough: in our test on one face of a metal, it went from 0.8 to 1.9 N/m with the mesh and the thickness.", "The moments are sizes, for each element's outermost atoms, however deep those lie. Each is within a sphere whose radius is about 0.4 of its atom's shortest bond, so a change in that bond at the face changes the value by that alone.", "The cut shares one plane's atoms unevenly between the two sides, and a face that ends in a whole plane can have very different values.", "The cut breaks 3.7 Zn–F (2.01 to 2.02 Å) and 1.9 V–F (1.92 Å) bonds per nm², for the two new faces together.", "The slab's two sides differ, so its energy and stress are their means, and any pair of numbers is in the order of the terminations.", "The slab's atoms weren't shaken in DFT, so any distortion that orders the orbitals at the face may have been missed. In our tests with a U on six faces whose ions have a choice of orbitals, shaking lowered two surface energies, by 12 and 23%.", "The slab is bare and stoichiometric. A learned potential (PET-OMat) chose its cut and starting positions, from which r²SCAN relaxed it, with its middle held. A reconstruction may have been missed, and no other thickness was tried.", "The remaining notes are on the crystal's structure and ground state.", "Without a U, r²SCAN can turn an insulating oxide or halide with moments into a metal.", "r²SCAN can give a metal moments that are too large, or that the real one lacks, and can choose the wrong order."], "caution": "Some of these results are doubtful; see the notes after them.", "structure": {"cell": {"a": 6.185, "b": 6.205, "c": 8.922, "alpha": 91.56, "beta": 103.08, "gamma": 108.74}, "sites": [["Zn", "2i", 0.1005, 0.5239, 0.2282], ["V", "1a", 0, 0, 0], ["V", "1e", 0.5, 0.5, 0], ["S", "2i", 0.1544, 0.6029, 0.4878], ["F", "2i", -0.0356, 0.8126, 0.8228], ["F", "2i", 0.243, 0.5607, 0.8774], ["F", "2i", 0.1292, 0.8132, 0.1248], ["F", "2i", 0.3099, 0.182, -0.015], ["F", "2i", 0.4099, 0.5599, 0.179]], "relaxed_in": "r²SCAN", "starting_structure": "a calculated one from the Alexandria database", "slab": {"atoms": 64, "thickness_A": 11.7, "surface_cell": {"a": 9.64, "b": 11.95, "gamma": 111.0}}}, "values": {"mean_surface_energy_J_per_m2": 0.28, "work_function_eV": [6.37, 5.91], "mean_tensile_surface_stress_averaged_over_directions_N_per_m": 0.1, "outer_atoms_move_out_from_slab_middle_A": [{"F": {"least": -0.19, "greatest": 0.21}}, {"F": -0.04}], "moment_within_spheres_of_topmost_atoms_μB": [{"V": 0.73}, {"V": 1.1}], "their_moment_within_spheres_in_the_crystal_μB": [{"V": 1.15}, {"V": 1.18}]}, "ground_state": {"method": "r²SCAN", "program": "dft", "energy_above_hull_meV_per_atom": 110, "magnetic_order": "antiferromagnetic", "kind_of_order_is_decided_in_this_method": false}, "notes_on_the_results": {"notes": ["Relaxing moves F atoms by up to 1.4 Å, so the values are of a face that has rearranged, and may no longer end as it was cut.", "The slab has a gap of 0.13 eV, at whose middle the Fermi level is taken.", "The atoms of so soft a crystal can stay where the learned potential left them, with forces under the limit, so the outer atoms' moves are unsure.", "In r²SCAN+U (U = 1 eV on V) the crystal has a gap of 0.47 eV. Here it's relaxed and cut without the U, which our slabs keep only for closed shells, or for magnets with a clear gap. The slab's d or f electrons may still have settled in other orbitals than the crystal's, which isn't checked directly.", "Another cut of this face gives 0.33 J/m², as the mean of its two sides.", "Another cut of this face gives 0.3 J/m², as the mean of its two sides.", "Another cut of this face gives 0.41 J/m².", "The remaining notes are on the crystal's structure and ground state.", "The crystal's relaxation moved far from the starting structure.", "The magnetic order is undecided, since the lowest states are too close to rank with confidence."]}, "run_times": {"this_property": ["The learned potential PET-OMat, first guess at the structure, which DFT may not use (32 atoms): 11 s on 4 vCPUs (AMD EPYC).", "The learned potential PET-OMat, screening and relaxations of candidate slabs, 4 runs: from 3.5 min (at most 96 atoms, 1 face) to 13 min (at most 96 atoms, 13 faces) on 16 vCPUs (AMD EPYC), summing to 29 min.", "r²SCAN relaxation in a fixed cell, 9 runs (64 atoms, spin-polarised, cell with vacuum): from 7.2 min (16 k-points, 8 steps) to 13 min (16 k-points, 13 steps) on 16 vCPUs (AMD EPYC), summing to 93 min.", "r²SCAN single point, 12 runs (spin-polarised): from 4.6 min (32 atoms, 360 k-points) to 11 min (64 atoms, 48 k-points, cell with vacuum) on 16 vCPUs (AMD EPYC), summing to 94 min.", "r²SCAN single point with band energies, 4 runs (64 atoms, 30 k-points, bands at 14 k-points, spin-polarised, cell with vacuum): 8.8 to 11 min each on 16 vCPUs (AMD EPYC), summing to 39 min.", "Together these used 68 vCPU-hours.", "These runs were for 9 cuts of its faces together."]}}